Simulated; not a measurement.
{"what": "Modifying a surface, as before an etch: N replaced by 3 F, on bare NbN(100)", "coverage": "4 exchanges in the cell, which is 5.2 per nm², or 1/2 for each (1×1) cell of the unreconstructed face", "series": "The coverage changes, through 1, 2, 4, 6 and 8 in the cell.", "method": "Plane-wave PAW DFT in our DFT code, with a smooth cutoff centred on 570 eV, a shifted 4×4 mesh, a dipole correction, and Gaussian smearing of 0.2 eV, extrapolated to zero. Slabs and gases were relaxed in r²SCAN+rVV10. RPBE and rev-vdW-DF2 are single points on the r²SCAN+rVV10 structures and lattice, and of those only rev-vdW-DF2 has dispersion. The cell keeps the untreated lattice, so a modified layer can be strained. Energies have no zero-point, thermal or spin–orbit terms, and none is a barrier. Each slab's energy had a search for lower electronic states, spin-polarised ones included. Each gas is the lowest of a few shapes, in each functional's own lowest spin, which needn't be the measured ground state.", "starting_surface": "Nb₃₂N₃₂, over 77.5 Å². The slab was cut from the bulk crystal, with 4 atomic layers. The lowest 2 are held at the bulk's places.", "search": "Basin hopping with short anneals, on the learned potentials PET-MAD-XS and PET-MAD-S (1.6), which have no spin, tried 16,945 structures, with the added atoms on the surface, in its bonds and beneath it. From the lowest, 200 more were tried on another learned potential. The lowest structures on like materials and with other added elements were also tried here, first on a learned potential. The surface's own atoms could move, but none was added or lost beyond the exchange, which fixes only the net composition. A structure didn't count if a molecule had come off, if two like added atoms had bonded, if one lay among the held atoms, or if it stood over 6 Å above the starting top. DFT calculated 19 of them and relaxed 3, with PET-MAD-S choosing the optimiser's steps. DFT ranked them without spin, apart from the few that had a search for lower states, and then tried 17 of the others again with spin. The lowest in this cell needn't be the real surface's form, nor one that it can reach.", "known_errors": "This surface's values haven't been checked against measurements. On elemental metals, r²SCAN+rVV10 overbound 14 measured adatoms by a mean 12% of their bonds (0.41 eV), and RPBE erred by 5%. Against nine measured enthalpies of reactions among main-group gases, the bare electronic energies were off by a mean 2% (0.16 eV) in r²SCAN+rVV10, 8% in RPBE, 5% in rev-vdW-DF2 and 2% in HSE06. Against four of tungsten's fluorides, which also lack spin–orbit coupling, r²SCAN+rVV10 overbound by a mean 7% (0.9 eV). Removal energies haven't been checked against measurements, and aren't etch rates. They can jump by several eV between coverages, with how well the hole heals. Of about 1,600 whose remaining atoms another calculation also reached, a fifth were over 10% lower with the rest in its lowest known form. RPBE's removal energies can be far below the others'. In one test each on Si, TiN and HfO₂, relaxing the slabs in RPBE at its own volume raised them by 1, 5 and 19% (up to 0.65 eV), which closed under a fifth of that difference. A second search, twice as hard and from another seed, ended over 0.05 eV a cell above or below the first in 3 of 78 plain overlayers, and in 33 of 76 rebuilt layers. Those 33 differed by a median 3% of the mean reaction energy (0.04 eV), and four by over 10%. On the same structures and one k-point, VASP differed from our DFT code by a mean 0.7% in both 173 reaction energies (0.01 eV) and 100 removal energies (0.03 eV). Lower structures can still have been missed. A rebuilt layer's shift of levels depends on the structure that its search ended in, which all the methods share. In 76 such layers a second search moved it by a mean 22% (0.24 eV) in r²SCAN+rVV10, and by up to 2 eV, with a change of sign. It moved 78 plain overlayers' shifts by a mean 4%, and seven of those by 0.05 to 0.5 eV.", "doubts": ["Some of these results are doubtful; see the notes after them."], "lowest_structure_in_r²SCAN+rVV10": "Back bonds broken in the cell, besides those of the atoms that were exchanged: 6. Added atoms that lie beneath a neighbour: 0. Atoms other than H, N, O, S and halogens that lie over 1.2 Å from the starting places that they best match: 2 Nb (up to 3.0 Å; 2 lifted by over 1.5 Å, and at most 2.2).", "reaction_energies_eV (negative is downhill)": [{"reaction": "N(surface) + 3 HF(g) → 3 F(surface) + NH₃(g)", "mean_from_the_starting_surface": {"r²SCAN+rVV10": -3.23, "RPBE": -2.5, "rev-vdW-DF2": -2.63}, "methods_on_its_sign": "they agree", "mean_from_2_to_4_in_the_cell": {"r²SCAN+rVV10": -2.27, "RPBE": -1.63, "rev-vdW-DF2": -1.79}}, {"reaction": "N(surface) + 3/2 F₂(g) → 3 F(surface) + 1/2 N₂(g)", "mean_from_the_starting_surface": {"r²SCAN+rVV10": -10.67, "RPBE": -9.79, "rev-vdW-DF2": -9.92}, "methods_on_its_sign": "they agree"}], "taking_off_an_atom": {"about": "The energy to take one atom of the surface into the gas, alone or with ligands from within 5 Å. PET-MAD-S ranked up to 12 unlike atoms that have enough within that reach, mostly with only their own and the nearest others, and DFT relaxed what the easiest of those left behind. That had no further search, so each value is an upper bound on its reaction's energy in this cell. A lone atom was taken from a modified site. Bonds and moves are net changes, since a like atom can drop into the hole. Only these products were tried.", "from_this_surface": [{"leaves_as": "NbF₂(g)", "its_unpaired_electrons_in_r²SCAN+rVV10": 3, "energy_eV": {"r²SCAN+rVV10": 5.3, "RPBE": 3.84, "rev-vdW-DF2": 5.21}, "methods_on_the_sign": "they agree", "bonds_cut": {"Nb–N": 1, "Nb–F": 3}, "its_ligands": "It had 2 of its 2 ligands already.", "atoms_tried": 5, "largest_move_of_the_rest_Å": 0.59}, {"leaves_as": "NbF₅(g)", "its_unpaired_electrons_in_r²SCAN+rVV10": 0, "energy_eV": {"r²SCAN+rVV10": 3.96, "RPBE": 1.85, "rev-vdW-DF2": 3.37}, "methods_on_the_sign": "they agree", "bonds_cut": {"Nb–N": 1, "Nb–F": 3}, "its_ligands": "It had 5 of its 5 ligands already.", "atoms_tried": 4, "largest_move_of_the_rest_Å": 0.17}, {"leaves_as": "NF₃(g)", "its_unpaired_electrons_in_r²SCAN+rVV10": 0, "energy_eV": {"r²SCAN+rVV10": 14.42, "RPBE": 12.74, "rev-vdW-DF2": 13.52}, "methods_on_the_sign": "they agree", "bonds_cut": {"Nb–N": 5, "Nb–F": 5}, "net_bonds_gained_by_the_rest": {"Nb–N": 3, "Nb–F": 1}, "its_ligands": "It had none of its 3 ligands, and took 3 from other atoms.", "atoms_tried": 3, "largest_move_of_the_rest_Å": 2.62}], "from_the_starting_surface": [{"leaves_as": "Nb(g)", "its_unpaired_electrons_in_r²SCAN+rVV10": 5, "energy_eV": {"r²SCAN+rVV10": 8.64, "RPBE": 7.92, "rev-vdW-DF2": 9.38}, "methods_on_the_sign": "they agree", "bonds_cut": {"Nb–N": 5}, "atoms_tried": 1, "largest_move_of_the_rest_Å": 0.2}]}, "the_modified_layer": {"about": "All in r²SCAN+rVV10, as means over each group. For the surface's own atoms, two numbers are the values before and after the modification. Bonds are judged by distance. A back bond joins two of the starting surface's atoms, other than H and terminal groups, and counts as broken once it's 25% longer or another atom has gone into it. ICOHP (more negative for a stronger covalent bond, and not a bond energy) and the bond order ICOBI come from our DFT code's own, still provisional projection, and compare only between bonds of the same elements. Bader's charges are left out where their basins are in doubt. Löwdin's depend on the projection, and show only trends.", "added_atoms": [{"atoms": "6 F, bonded to 2 Nb", "height_over_those_Å": 1.03, "Bader_charge_e": -0.72, "Löwdin_charge_e": -0.45, "F–Nb": {"length_Å": 2.088, "range_Å": [2.01, 2.15], "ICOHP_eV": -3.46, "ICOBI": 0.38}}, {"atoms": "4 F, bonded to 1 Nb", "height_over_those_Å": 0.98, "Bader_charge_e": -0.62, "Löwdin_charge_e": -0.38, "F–Nb": {"length_Å": 1.861, "ICOHP_eV": -6.59, "ICOBI": 0.85}}, {"atoms": "2 F, bonded to 4 Nb", "height_over_those_Å": 0.62, "Bader_charge_e": -0.81, "Löwdin_charge_e": -0.5, "F–Nb": {"length_Å": 2.368, "range_Å": [2.26, 2.54], "ICOHP_eV": -1.68, "ICOBI": 0.17}}], "lowest_and_highest_added_atom_over_the_starting_top_Å": [-0.18, 3.73], "mean_distance_to_the_nearest_like_added_atom_Å": {"F": 2.73}, "the_surface's_atoms": [{"atoms": "2 Nb, bonded to 1 F of the added atoms", "rise_Å": -0.15, "Bader_charge_e": [1.6, 1.43], "change_of_Löwdin_charge_e": 0.0, "back_bonds_an_atom": {"before": 6.0, "kept": 4.0, "lost_in_the_exchange": 2.0}, "kept_back_bonds": {"to": "N", "length_Å": [2.229, 2.195], "ICOHP_eV": [-3.02, -3.48], "ICOBI": [0.386, 0.472]}}, {"atoms": "6 Nb, bonded to 2 F of the added atoms", "rise_Å": 0.05, "Bader_charge_e": [1.81, 1.81], "change_of_Löwdin_charge_e": 0.06, "back_bonds_an_atom": {"before": 5.0, "kept": 3.7, "lost_in_the_exchange": 1.3}, "kept_back_bonds": {"to": "N", "length_Å": [2.192, 2.145], "ICOHP_eV": [-3.75, -4.23], "ICOBI": [0.569, 0.625]}}, {"atoms": "2 lifted Nb, bonded to 5 F of the added atoms", "rise_Å": 2.19, "Bader_charge_e": [1.81, 2.88], "change_of_Löwdin_charge_e": 0.94, "back_bonds_an_atom": {"before": 5.0, "kept": 1.0, "broken": 3.0, "lost_in_the_exchange": 1.0}, "kept_back_bonds": {"to": "N", "length_Å": [2.21, 2.015], "ICOHP_eV": [-3.66, -5.76], "ICOBI": [0.554, 0.914]}}], "broken_back_bonds_in_the_cell": 6}, "levels_eV": {"work_function_before_and_after": {"r²SCAN+rVV10": [3.18, 5.93], "RPBE": [3.0, 5.72], "rev-vdW-DF2": [3.56, 6.05]}, "its_change": {"r²SCAN+rVV10": 2.76, "RPBE": 2.72, "rev-vdW-DF2": 2.5}}, "other_structures": {"others_that_r²SCAN+rVV10_relaxed_to_within_0.01_to_0.2_eV_a_cell": 0, "some_with_other_sites_or_bonds (which needn't be the next lowest)": [{"r²SCAN+rVV10_energy_above_this_one_eV_a_cell": 0.49, "added_atoms": "5 F bonded to 1 Nb; 5 F bonded to 2 Nb; 2 F bonded to 4 Nb. Broken bonds of the surface's own: 1."}, {"r²SCAN+rVV10_energy_above_this_one_eV_a_cell": 1.07, "added_atoms": "6 F bonded to 1 Nb; 3 F bonded to 2 Nb; 2 F bonded to 4 Nb; 1 F bonded to 3 Nb. Broken bonds of the surface's own: 0."}]}, "structure": {"about": "Relaxed in r²SCAN+rVV10, in Cartesian Å, and without its 32 deepest atoms.", "cell": [[8.805, 0.0, 0.0], [0.0, 8.805, 0.0], [0.0, 0.0, 26.0]], "added": ["F 8.69 2.11 12.49", "F 4.29 6.51 12.49", "F 8.79 4.25 10.75", "F 4.39 8.65 10.75", "F 6.35 6.68 10.64", "F 1.95 2.28 10.64", "F 6.73 2.26 10.61", "F 2.33 6.67 10.61", "F 4.27 4.75 10.57", "F 8.67 0.35 10.57", "F 2.17 4.49 8.57", "F 6.57 0.09 8.57"], "others": ["Nb 8.75 2.40 10.64", "Nb 4.35 6.81 10.64", "N 2.18 0.04 8.65", "N 6.58 4.45 8.65", "N 4.33 6.63 8.63", "N 8.74 2.23 8.63", "N 4.28 2.26 8.62", "N 8.68 6.67 8.62", "Nb 2.27 1.96 8.53", "Nb 6.68 6.36 8.53", "Nb 1.92 6.90 8.53", "Nb 6.33 2.49 8.53", "Nb 4.42 4.42 8.46", "Nb 0.02 0.02 8.46", "Nb 8.78 2.12 6.51", "Nb 4.38 6.53 6.51", "Nb 8.75 6.64 6.45", "Nb 4.35 2.24 6.45", "Nb 6.59 4.40 6.44", "Nb 2.19 0.00 6.44", "N 2.17 6.59 6.43", "N 6.57 2.19 6.43", "N 2.17 2.21 6.41", "N 6.58 6.61 6.41", "N 0.02 4.40 6.33", "N 4.43 8.80 6.33", "Nb 2.30 4.42 6.31", "Nb 6.70 0.01 6.31"]}, "notes_on_the_results": {"doubts": ["In r²SCAN+rVV10 the work function of the slab's held back has moved by -0.20 eV (6%), so the slab is thin for this layer."]}, "run_times": ["r²SCAN+rVV10 relaxation of the starting surface in our DFT code, with other functionals' single points (64 atoms): 2,398 s on 16 vCPUs (Intel Xeon).", "r²SCAN+rVV10 relaxations of a gas in our DFT code, with other functionals' single points, 8 runs (1 to 6 atoms): 56 to 1,932 s each on 8 vCPUs (AMD EPYC, AMD EPYC 9755).", "relaxations with the treatment undone, on the learned potential PET-MAD-S (1.6): 49 s on 32 vCPUs (AMD EPYC 9755).", "r²SCAN+rVV10 relaxations of the surfaces that products leave behind, in our DFT code, with other functionals' single points, 2 runs (63 to 68 atoms): 1,122 to 4,013 s each on 32 vCPUs (AMD EPYC 9755, Intel Xeon 6975P-C).", "basin hopping on the learned potentials PET-MAD-XS and PET-MAD-S (1.6), 2 runs (72 atoms): 1,484 to 1,574 s each on 16 vCPUs (AMD EPYC).", "random changes to structures, with no calculation: 7 s on 4 vCPUs (AMD EPYC).", "relaxations with a learned potential, and not DFT, 3 runs (72 atoms): 1 to 24 s each on one shared H100.", "r²SCAN+rVV10 relaxations of a coverage's candidates in our DFT code, with other functionals' single points, 2 runs (72 atoms): 2,789 to 7,310 s each on 32 vCPUs (AMD EPYC 9755, Intel Xeon 6975P-C).", "a look for atoms to remove, on the learned potential PET-MAD-S (1.6): 36 s on 32 vCPUs (AMD EPYC 9755)."]}